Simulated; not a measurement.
{"property": "core-level binding energies and their shifts (XPS)", "surface": "bare Si(100), with buckled dimers (p(2×2))", "species": "pyridine (pyridine), adsorbed whole. Its N is bonded to 1 Si of the surface.", "structure_from": "r²SCAN+rVV10 in our DFT code relaxed it, after a search with a learned potential. It's the lowest structure found in which the adsorbate stays whole, and its reactions, which may lead lower, weren't searched for. In that functional it lies at -1.99 eV from the clean slab and the free adsorbate.", "series": ["Core levels after adsorption of aromatic rings on bare Si(100), with buckled dimers (p(2×2)), changing the ring", "Core levels after adsorption of pyridine on the bare (100) faces of group IV, changing the crystal", "Core levels after adsorption of pyridine on Si(100), changing how the surface is ended"], "slab": "The slab was cut from the bulk crystal, with 7 atomic layers and an H-capped back. The lowest 2 layers and their H are held. Here its cell has 56 Si, 21 H, 5 C and N in all, on 1.18 nm², which makes 0.85 of the added species per nm². The p(2×2) buckling stands in for the real face's closely related c(4×2).", "definition": "A binding energy is the energy that takes one electron out of that atom's core shell, with the other electrons relaxed and the nuclei held, as in the main line of an X-ray photoelectron spectrum (XPS). It counts from the clean face's vacuum level, with the substrate's own lines held where they are on the clean face, as spectra are aligned in practice. A measured spectrum counts from the sample's Fermi level, and so lies several eV lower, so it's the distances between the lines here, the substrate's included, that compare with one. A shift is this line less the other, so that a positive one is a higher binding energy. Its initial-state part is the change in the depth of the shell's Kohn–Sham level without a hole, and its final-state part is the rest, which is negative where the hole is better screened. Satellites, multiplets and vibrations are left out.", "method": "Plane-wave PAW DFT in VASP 6.6.1, in r²SCAN, HSE06 and PBEsol, all on that one structure, with a cutoff of 450 eV, real-space projectors, Gaussian smearing of 0.05 eV, a shifted 2×2 mesh, and the Coulomb kernel cut off across the vacuum. The PAW files are Si_GW, H, C and N_GW. Each energy is the difference of two self-consistent total energies, with and without the hole (ΔSCF). The hole is spherical and has no spin, and the rest of the core is frozen. The runs have no spin. The electron leaves the slab. Our own classical correction turns the thin slab, with a hole in every cell, into a thick solid with one hole. It treats the hole as a charge in a layered dielectric (after Komsa and Pasquarello, Phys. Rev. Lett. 110, 095505, 2013), whose permittivity is the slab's own answer to a field in r²SCAN. With a hole the bands' fillings are held, with few or no empty bands, so VASP's warnings of too few bands and of their order are expected. The energy is minimised until a step gains under 3 meV, or for at most 16 steps (twice, if those still gain over 30), in PBEsol from the ground state's orbitals, and then in each other functional from the last one's. That aims at the state which grows out of the ground state, though where the hole pulls an empty level down, electrons can drift into it. HSE06 took one point of that mesh, plus r²SCAN's change from there to the whole mesh. Charges are Bader's, from critic2, and count the hole's own. They're only a rough guide to a shift, since a hole makes its atom's basin swell, and the border between two atoms of one element moves easily. So a species' gain of Bader electrons overstates what the hole draws from the slab, most of all where its atom is bonded to the surface. A bond here is a distance within about 0.4 Å of the sum of two covalent radii.", "scale": "The calculation gives only differences, so each functional is made to match one measured line of each element, which no shift depends on: N 1s at 405.52 eV in NH3 gas (as given by Jana and Herbert, 2023); C 1s at 290.84 eV in CH4 gas (as given by Wang and Chong, 2025); Si 2p3/2 at 107.1 eV in SiH4 gas (our estimate from the 107.3 eV that Ozaki et al., 2016 give for Si 2p, which we take for the doublet's centre).", "known_errors": "Our lab check was on bare and ended faces of Si, Ge, diamond and SiC, small organic molecules on Si and Ge, and bare III–V faces. r²SCAN missed 31 measured shifts between two lines of one element in one sample by 0.12 eV on average, or 25% of their mean size (HSE06 by 0.12 eV and PBEsol by 0.14 eV), and by 0.6 at most, and had the right sign in 24 of the 25 of 0.2 eV or more. It missed 6 distances between lines of unlike elements by 0.17 eV on average, or 0.06% (HSE06 by 0.16 eV and PBEsol by 0.24 eV), and by 0.3 at most. In a change of those from one species or surface to another it missed by 0.23 eV, or 25% of the changes' mean size. That met our own marks. On the molecules by which we chose the PAW files, r²SCAN's shifts differed on average from those of all-electron PySCF, whose whole core relaxes, by 0.04 eV for N (1%; 8 molecules; 0.02 eV in the final-state part alone), 0.05 eV for C (1%; 10 molecules; 0.03 eV in the final-state part alone) and 0.18 eV for Si (7%; 6 molecules; 0.11 eV in the final-state part alone). In tests on a few insulators and semiconductors, a line moved by 0.03 eV on average and 0.16 at most with the holes twice as far apart, at the same coverage (21 holes, in PBEsol); by 0.03 eV on average and 0.10 at most with a thicker slab (9 holes, in PBEsol); by 0.01 eV on average and 0.08 at most with a finer k-mesh (15 holes, in PBEsol); by 0.03 eV on average and 0.13 at most with a cutoff of 600 eV and exact projectors (9 holes, in r²SCAN). No shift of a surface species from a free molecule was checked against measurements, and such a one also has the error of the face's vacuum level. The lines are for this coverage, and include the field of the species in the other cells. In three PBEsol tests outside metals, a quarter of the coverage moved a line by 0.14 to 0.37 eV, or 14 to 27% of the species' change to the vacuum level. A line also depends on its structure: bonds 0.02 Å shorter moved one molecule's Hf 4f by 0.22 eV.", "substrate": {"about": "Its own lines are of a hole on one atom near the clean slab's middle, which is only 4 Å under its outermost atoms, moved by their initial-state shifts to the mean of that element's atoms there.", "binding_energy_eV": {"Si 2p3/2": {"r²SCAN": 104.24, "HSE06": 104.29, "PBEsol": 104.34}}, "standard_deviation_of_those_atoms'_levels_in_r²SCAN_eV": {"Si": 0.17}, "electronic_permittivity_in_the_slab's_middle_in_r²SCAN": 12.9, "change_of_the_vacuum_level_from_the_clean_face's_in_r²SCAN_eV": -1.37}, "lines": [{"line": "N 1s", "atom": "N1", "which_is": "N in pyridine, bonded to 2 C, and to Si of the surface", "atoms_like_it_with_itself": 1, "bond_lengths_ang": {"C": [1.35, 1.35], "surface Si": [1.89]}, "height_over_the_clean_face's_outermost_heavy_atom_ang": 1.3, "doubt": "Its energy was slow to settle, probably as electrons drifted into a level that the hole pulls down. So every functional's value may include some or all of that transfer, and a measured line may be split, or lie higher. ", "binding_energy_eV": {"r²SCAN": 405.4, "HSE06": 405.58, "PBEsol": 405.34}, "shifts": [{"from": "free pyridine's N bonded to 2 C", "eV": {"r²SCAN": 0.82, "HSE06": 0.97, "PBEsol": 0.65}, "initial-state_part_in_r²SCAN_eV": 3.57, "final-state_part_in_r²SCAN_eV": -2.75}], "in_r²SCAN": {"bader_charge_without_and_with_the_hole_e": [-1.55, -1.35], "species'_gain_of_bader_electrons_with_the_hole": 0.52, "correction_for_the_hole's_images_already_included_eV": 2.55}}, {"line": "C 1s", "atom": "C2", "which_is": "C in pyridine, bonded to H, N and C", "atoms_like_it_with_itself": 2, "bond_lengths_ang": {"H": [1.08], "N": [1.35], "C": [1.38]}, "height_over_the_clean_face's_outermost_heavy_atom_ang": 2.2, "doubt": "Its energy was slow to settle, probably as electrons drifted into a level that the hole pulls down. So every functional's value may include some or all of that transfer, and a measured line may be split, or lie higher. ", "binding_energy_eV": {"r²SCAN": 290.89, "HSE06": 291.09, "PBEsol": 290.79}, "shifts": [{"from": "free pyridine's C bonded to H, N and C", "eV": {"r²SCAN": -0.45, "HSE06": -0.3, "PBEsol": -0.6}, "initial-state_part_in_r²SCAN_eV": 2.24, "final-state_part_in_r²SCAN_eV": -2.69}], "in_r²SCAN": {"bader_charge_without_and_with_the_hole_e": [0.39, -0.76], "species'_gain_of_bader_electrons_with_the_hole": 0.57, "correction_for_the_hole's_images_already_included_eV": 2.62}}, {"line": "C 1s", "atom": "C3", "which_is": "C in pyridine, bonded to H and 2 C", "atoms_like_it_with_itself": 3, "bond_lengths_ang": {"H": [1.08], "C": [1.38, 1.39]}, "height_over_the_clean_face's_outermost_heavy_atom_ang": 3.4, "doubt": "Its energy was slow to settle, probably as electrons drifted into a level that the hole pulls down. So every functional's value may include some or all of that transfer, and a measured line may be split, or lie higher. ", "binding_energy_eV": {"r²SCAN": 290.5, "HSE06": 290.67, "PBEsol": 290.43}, "shifts": [{"from": "free pyridine's C bonded to H and 2 C (the one at 290.70 eV in r²SCAN, 1.39 and 1.39 Å from its heavy neighbours)", "eV": {"r²SCAN": -0.2, "HSE06": -0.07, "PBEsol": -0.38}, "initial-state_part_in_r²SCAN_eV": 1.94, "final-state_part_in_r²SCAN_eV": -2.14}], "in_r²SCAN": {"bader_charge_without_and_with_the_hole_e": [0.09, -1.23], "species'_gain_of_bader_electrons_with_the_hole": 0.47, "range_of_the_like_atoms'_initial-state_shifts_from_this_one_eV": [-0.07, 0.21], "correction_for_the_hole's_images_already_included_eV": 2.82}}, {"line": "Si 2p3/2", "atom": "Si4", "which_is": "surface Si bonded to 3 Si, and to N of the species", "atoms_like_it_with_itself": 1, "bond_lengths_ang": {"Si": [2.36, 2.37, 2.42], "species N": [1.89]}, "height_over_the_clean_face's_outermost_heavy_atom_ang": -0.4, "binding_energy_eV": {"r²SCAN": 104.94, "HSE06": 105.01, "PBEsol": 104.98}, "shifts": [{"from": "the substrate's own line", "eV": {"r²SCAN": 0.7, "HSE06": 0.72, "PBEsol": 0.64}, "initial-state_part_in_r²SCAN_eV": 0.57, "final-state_part_in_r²SCAN_eV": 0.13}], "in_r²SCAN": {"bader_charge_without_and_with_the_hole_e": [0.32, -0.49], "correction_for_the_hole's_images_already_included_eV": 2.41}}], "agreement_of_the_functionals": {"shifts_whose_sign_they_agree_on": 3, "shifts_whose_sign_they_disagree_on": 0, "other_shifts_within_0.1_eV_of_zero_in_one_or_more": 1, "their_mean_span": "0.25 eV, or 46% of the shifts' mean size"}, "clean_face's_top_atoms'_binding_energies_in_r²SCAN_eV": ["Si bonded to 3 Si, 0.0 Å deep: 103.74", "Si bonded to 4 Si, 1.5 Å deep: 104.27", "Si bonded to 3 Si, 0.7 Å deep: 104.46"], "structure": {"about": "In Å, with z along the outward normal. The atoms with lines are numbered, and the rest of the species and the slab's nearest atoms follow.", "cell_ang": [[10.872, 0.0, 0.0], [0.0, 10.872, 0.0], [0.0, 0.0, 24.0]], "atoms": ["N1 0.00 0.00 0.00", "C2 -0.22 -0.95 0.94", "C3 -0.84 -0.65 2.13", "Si4 0.67 -0.52 -1.69", "C -1.23 0.66 2.38", "C -0.39 1.27 0.24", "C -1.00 1.63 1.42", "H -1.71 0.92 3.32", "H -1.00 -1.44 2.85", "H 0.12 -1.94 0.69", "H -0.20 1.98 -0.56", "H -1.31 2.66 1.55", "Si 1.58 1.38 -2.75", "Si -1.23 -1.43 -2.76", "Si 2.35 -2.21 -1.23", "Si -2.18 -3.08 -1.31", "Si -3.11 3.26 -1.30", "Si -1.43 4.16 -2.73", "Si 2.79 0.07 -4.26", "Si 0.08 -2.65 -4.27", "Si 3.22 2.33 -1.30", "Si 0.08 2.78 -3.98", "Si 3.98 -1.30 -2.72", "Si 1.45 -3.84 -2.72"]}, "run_times": ["the ground state of a slab in VASP, in PBEsol and then r²SCAN, with its answer to a field (83 atoms): 401 s on 16 vCPUs (AMD EPYC).", "the ground state of a slab in VASP, in PBEsol and then r²SCAN and then HSE06 (83 atoms): 356 s on 16 vCPUs (Intel Xeon).", "a core hole of a slab in VASP, in PBEsol and then r²SCAN, 4 runs (83 atoms): 188 to 324 s each on 16 vCPUs (AMD EPYC, Intel Xeon).", "a core hole of a slab in VASP, in PBEsol and then r²SCAN and then HSE06, 4 runs (83 atoms): 307 to 548 s each on 16 vCPUs (AMD EPYC, Intel Xeon)."]}